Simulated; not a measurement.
{"formula": "RbFeCl3", "space_group": "C2/c", "property": "Bader charges", "method": {"name": "r²SCAN+U (U = 2.5 eV on Fe), with Bader's analysis of the density", "program": "our DFT code", "known_error": "In our tests on over 100 crystals, our DFT code's and VASP's mean charges of an element differed by 0.01 e in the median, and by about 0.3 e at most, in perchlorates, where our DFT code's match a calculation with all the electrons."}, "notes": ["A Bader charge is not an oxidation state: in a salt it's usually smaller, and in an alloy it also counts how the atoms share the space.", "Our own script averages the atoms' charges, and gives any maximum of the density on a bond between two like atoms of a non-metal or metalloid to those atoms.", "The remaining notes are on the crystal's structure and ground state.", "In our tests on five chlorides and bromides, the gap in r²SCAN with a U was up to 1.5 eV too narrow.", "r²SCAN+U can choose the wrong magnetic order, or give one to a crystal that really has none.", "With a U, an order of the d orbitals can distort a crystal far more than it really does."], "structure": {"cell": {"a": 7.06, "b": 12.34, "c": 6.044, "beta": 92.22}, "sites": [["Rb", "4e", 0, 0.3307, 0.25], ["Fe", "4a", 0, 0, 0], ["Cl", "4e", 0, 0.838, 0.25], ["Cl", "8f", 0.2425, 0.0796, 0.2731]], "relaxed_in": "r²SCAN+U (U = 2.5 eV on Fe)", "starting_structure": "a calculated one from the Materials Cloud three-dimensional crystals database, as copied in the data set Massive Atomic Diversity"}, "values": {"mean_charges_e": {"Rb": 0.89, "Fe": 1.35, "Cl": -0.75}, "mean_basin_volumes_Å3": {"Rb": 29.0, "Fe": 10.6, "Cl": 30.6}}, "ground_state": {"method": "r²SCAN+U", "program": "our DFT code", "energy_above_hull_meV_per_atom": 0, "magnetic_order": "antiferromagnetic"}, "notes_on_the_results": {"notes": ["The remaining notes are on the crystal's structure and ground state.", "The crystal's relaxation began in space group P6_3/mmc with 10 atoms in the primitive cell, and didn't keep that symmetry."]}, "run_times": {"this_property": ["Our DFT code, r²SCAN+U single point with Bader charges (20 atoms, 96 k-points, spin-polarised): 70 s on 16 vCPUs (AMD EPYC)."]}}